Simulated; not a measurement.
{"formula": "Na2Cr2As2H", "space_group": "I4/mmm", "property": "relaxed structure and formation energy", "method": {"name": "r²SCAN", "program": "dft", "known_error": "On magnetic metals in our tests, it missed measured formation enthalpies by 0.08 eV per atom and volumes by 2% on average. Its competing phases and elements may have used any of our builds. Put on one zero, their energies agreed within 0.13 meV per atom in nine of ten, but about one magnetic run in fifty ended in another state."}, "notes": ["A learned potential took the relaxation's first steps, and DFT finished it. No distortion of lower symmetry was looked for, except any that an order of spins or orbitals brings, so the crystal may be unstable against one.", "The hull is built from a list of measured and predicted phases of these elements, in the same method. Most of those were relaxed by a learned potential and then loosely by DFT, which in a few left the potential's cell as it was.", "In our tests the cohesive energies of 22 transition metals missed by 0.4 eV per atom on average, and a compound carries its elements' errors in proportion.", "The states at the Fermi level are averaged over about 0.1 eV.", "Our list of phases has no other structure of this formula, so none was compared.", "r²SCAN can give a metal moments that are too large, or that the real one lacks, and can choose the wrong order."], "structure": {"cell": {"a": 3.963, "c": 14.792}, "sites": [["Na", "4e", 0, 0, 0.1784], ["Cr", "4c", 0, 0.5, 0], ["As", "4e", 0, 0, 0.387], ["H", "2a", 0, 0, 0]], "relaxed_in": "r²SCAN", "before_relaxation": {"source": "a guess, made by putting other elements into another crystal's structure, and relaxing or resizing it with learned potentials", "space_group": "I4/mmm", "cell": {"a": 4.023, "c": 14.898}, "sites": [["Na", "4e", 0, 0, 0.1784], ["Cr", "4c", 0, 0.5, 0], ["As", "4e", 0, 0, 0.388], ["H", "2a", 0, 0, 0]]}}, "values": {"formation_energy_eV_per_atom": -0.502, "energy_above_hull_meV_per_atom": 0, "cohesive_energy_eV_per_atom": 2.96, "band_gap_eV": 0.0, "states_at_fermi_level_per_eV_per_atom": 0.11, "unenhanced_sommerfeld_coefficient_mJ_per_K2_per_mol_of_atoms": 0.25, "density_g_per_cm3": 4.3, "volume_Å3_per_atom": 16.6, "magnetic_order": "antiferromagnetic", "kind_of_order_is_decided_in_this_method": true, "net_moment_μB_per_formula_unit": 0.0, "dimensions_of_bonding": 3, "is_polar": false, "nearest_neighbours_Å": {"Cr–H": 1.98, "Cr–As": 2.59, "Na–H": 2.64}, "neighbours": {"Na": "1 H at 2.64 Å and 5 As (4 at 2.97 and 1 at 3.09 Å) [NaHAs₅ octahedron, uneven bonds, angles 71 to 109°]", "Cr": "2 H at 1.98 Å (180° apart), 4 As at 2.59 Å and 4 Cr at 2.80 Å [CrH₂As₄ octahedron, angles 80 to 100°]", "As": "4 Cr at 2.59 Å and 5 Na (4 at 2.97 and 1 at 3.09 Å)", "H": "4 Cr at 1.98 Å and 2 Na at 2.64 Å"}, "shortest_distances_of_other_pairs_Å": {"Na–Cr": 3.3, "Na–Na": 3.51}, "lowest_mixture_of_other_formulas": [{"formula": "NaCrAs", "space_group": "P4/nmm", "share_of_atoms": 0.429, "formation_energy_eV_per_atom": -0.443, "structure_is_from": "our own calculations"}, {"formula": "CrAs", "space_group": "P6_3/mmc", "share_of_atoms": 0.238, "formation_energy_eV_per_atom": -0.404, "structure_is_from": "the Materials Project"}, {"formula": "Na3CrH6", "space_group": "Pnma", "share_of_atoms": 0.238, "formation_energy_eV_per_atom": -0.263, "structure_is_by_analogy": true}, {"formula": "Na3As", "space_group": "P6_3/mmc", "share_of_atoms": 0.095, "formation_energy_eV_per_atom": -0.551, "structure_is_from": "the Materials Project"}], "energy_above_that_mixture_meV_per_atom": -101}, "notes_on_the_results": {"notes": ["Through its 5 As and 1 H, Na shares faces with 4 Cr, edges with 8 Na, and corners with 5 Na (Na–H/As–Na 142 to 180°) and 12 Cr. Through its 4 As and 2 H, Cr shares faces with 4 Na and 4 Cr, edges with 2 Cr, and corners with 12 Na and 2 Cr (Cr–H–Cr 180°).", "The formation energy is relative to bcc Na, antiferromagnetic bcc Cr, black As (not its usual form) and H₂ molecules.", "The relaxed crystal is itself among the listed phases, one built by analogy with a form of Na₂Mn₂As₂H."]}, "run_times": {"relaxation_and_ground_state": ["The learned potential PET-OMat, first guess at the structure, which DFT may not use (7 atoms): 10 s on 4 vCPUs (AMD EPYC).", "r²SCAN single point, 9 runs: from 4 s (7 atoms, 72 k-points, spin-polarised) to 9 s (7 atoms, 800 k-points, spin-polarised) on 4 vCPUs (AMD EPYC), summing to 54 s.", "r²SCAN single point, 7 runs (spin-polarised): from 5 s (14 atoms, 200 k-points, light settings) to 13 s (28 atoms, 128 k-points, light settings) on 16 vCPUs (AMD EPYC), summing to 52 s.", "r²SCAN relaxation, 5 runs (spin-polarised): from 6 s (7 atoms, 400 k-points, 7 steps) to 26 s (28 atoms, 100 k-points, 6 steps) on 16 vCPUs (AMD EPYC), summing to 54 s.", "r²SCAN single point with band energies (14 atoms, 392 k-points, bands at 111 k-points, spin-polarised): 12 s on 16 vCPUs (AMD EPYC).", "Together these used 36 vCPU-minutes."]}}